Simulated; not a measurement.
{"material": "amorphous Nb₆₃Si₂₄La₁₃ oxide", "nominal_atomic_percent": {"La": 4.0, "Nb": 19.38, "O": 69.23, "Si": 7.38}, "how_its_cells_were_made": "The learned potential PET-MAD-S 1.6 cooled 6 melts of about 102 atoms (starting temperature 3000 to 3900 K) at 66 to 85 K/ps, with its pressure corrected to DFT's, to 45% of their starting temperature, and then to 300 K in a few ps. VASP, in r²SCAN+rVV10 without spin, then relaxed each glass's atoms and volume at 0 K. Springs kept the hot anions from pairing. So fast a quench leaves more disorder than a real glass has, and the composition may really crystallise or unmix.", "cell": "Number 3 of 6. One cell's values scatter about the glass's.", "atoms_in_the_cell": {"La": 4, "Nb": 20, "O": 72, "Si": 8}, "structure": {"method": "A learned potential's quench, last relaxed in r²SCAN+rVV10 by our DFT code.", "cubic_cell_side_angstrom": 11.612, "positions_angstrom": {"La": [[5.08, 0.8, 6.46], [10.2, 7.88, 10.9], [3.22, 3.28, 4.68], [11.24, 3.47, 3.47]], "Nb": [[5.12, 3.85, 8.17], [10.2, 2.95, 7.36], [9.72, 2.7, 11.52], [11.58, 7.49, 3.77], [11.57, 11.17, 0.1], [4.38, 6.45, 10.22], [3.31, 11.11, 1.5], [7.18, 8.26, 9.18], [5.34, 1.38, 10.21], [8.37, 11.29, 10.41], [6.53, 9.12, 5.61], [6.93, 6.75, 0.48], [1.89, 2.94, 8.66], [3.76, 9.27, 7.99], [3.56, 7.26, 5.24], [8.2, 5.12, 9.52], [9.05, 0.17, 2.4], [1.94, 7.86, 0.56], [8.3, 0.86, 5.26], [0.51, 9.93, 8.35]], "O": [[4.37, 5.53, 8.44], [6.9, 4.46, 8.31], [2.83, 0.77, 5.71], [9.72, 10.28, 11.3], [7.17, 0.5, 3.38], [1.51, 4.52, 9.67], [6.95, 8.19, 7.09], [1.66, 0.04, 0.77], [7.92, 10.05, 9.0], [2.04, 9.66, 7.18], [0.91, 7.82, 2.19], [8.64, 6.03, 11.31], [9.39, 1.34, 6.76], [3.22, 9.31, 1.11], [9.57, 10.84, 4.66], [11.6, 2.48, 8.42], [6.22, 2.69, 2.24], [10.94, 10.52, 6.99], [0.49, 6.42, 11.38], [8.22, 3.55, 10.59], [7.86, 8.58, 4.41], [5.17, 8.47, 9.15], [11.46, 8.38, 8.91], [11.14, 1.4, 11.49], [4.38, 11.55, 8.76], [0.04, 11.06, 9.78], [4.82, 1.56, 4.15], [0.62, 11.04, 4.78], [2.78, 7.46, 10.46], [6.53, 0.1, 10.83], [1.86, 7.51, 4.61], [1.98, 1.01, 9.07], [5.47, 2.75, 11.45], [7.62, 8.46, 11.02], [3.72, 0.39, 11.09], [6.35, 5.01, 1.06], [4.14, 4.95, 11.05], [3.58, 7.6, 7.11], [1.84, 4.5, 3.17], [9.41, 1.58, 3.75], [7.05, 10.97, 5.82], [10.87, 4.11, 10.85], [3.99, 5.57, 4.97], [8.68, 7.09, 8.93], [0.58, 9.19, 0.06], [11.05, 5.8, 3.97], [9.52, 4.48, 8.28], [5.04, 8.36, 4.65], [9.78, 3.29, 1.58], [2.69, 11.26, 3.25], [4.83, 9.98, 6.68], [3.96, 3.9, 1.89], [4.83, 3.28, 6.5], [7.51, 7.54, 2.07], [10.78, 11.28, 1.93], [2.2, 3.46, 7.01], [11.05, 8.69, 5.15], [10.88, 3.54, 5.83], [9.97, 8.08, 2.72], [6.12, 1.98, 8.66], [5.01, 0.32, 1.84], [5.22, 7.36, 0.19], [1.33, 1.86, 3.9], [9.08, 1.14, 9.74], [2.51, 10.04, 9.55], [1.5, 4.13, 0.66], [3.83, 2.78, 9.24], [8.61, 0.95, 0.75], [2.81, 6.32, 1.39], [7.07, 2.05, 5.69], [6.51, 6.33, 9.97], [8.29, 10.04, 2.22]], "Si": [[10.92, 10.3, 5.36], [5.45, 3.68, 1.2], [8.46, 8.57, 2.89], [1.84, 0.42, 4.48], [3.01, 11.57, 9.66], [0.69, 4.84, 11.04], [2.55, 4.76, 1.75], [5.81, 1.27, 2.93]]}}, "density": {"method": "The volume that VASP's r²SCAN+rVV10 gave after the learned potential's quench.", "known_error": "It was 4% from the measured density (root mean square) in 45 oxide glasses and dense films.", "g_per_cm3": 4.02}, "thermal_conductivity": {"method": "Calculated by the harmonic theory of Allen and Feldman, in r²SCAN+rVV10 without spin, by our plane-wave PAW DFT code. That relaxed the cell's atoms again at its volume, to 0.003 eV/Å, and found its force constants by perturbation theory, at 500 eV and Γ. They were interpolated to 4×4×4 wavevectors, with the long-ranged forces of the Born charges. A mode's diffusivity sums its couplings to the others by the heat flux, and we gave that sum's delta function a Gaussian's standard deviation of 1.1 meV, which is four spacings of the lower half of the modes. The modes have Bose–Einstein statistics, and the structure is frozen at every temperature. Anharmonicity, the long free paths of sound waves, any electrons' heat and a film's interfaces are left out.", "known_error": "It usually reads low, and it failed its check on films. For about 55 bulk oxide glasses at room temperature, it gave a median 0.8 of the measured value, and 0.65 to 1.1 for eight in ten. About a quarter of those were measured as diffusivities, which we multiplied by our own heat capacities. For 19 oxide and nitride films the median was 0.8 too, but that range was 0.5 to 1.6, and it predicted the changes between one laboratory's films no better than assuming none. In–Zn and In–Ga–Zn oxides read 0.45 to 0.75, and no oxide of Hf or Zr could be checked. Other temperatures are nearly unchecked, and the cold values can be much lower still, as Si₃N₄'s was at 100 K.", "at_300_k_w_per_m_k": 0.665, "along_x_y_and_z_at_300_k_w_per_m_k": [0.697, 0.697, 0.602], "by_temperature_w_per_m_k": {"100 K": 0.351, "150 K": 0.469, "200 K": 0.554, "250 K": 0.617, "300 K": 0.665, "400 K": 0.731, "500 K": 0.771, "600 K": 0.797}}, "dielectric_response": {"method": "Perturbation theory in r²SCAN+rVV10 by our DFT code, on a shifted 2×2×2 mesh, with the ions' part from the harmonic modes at Γ. One soft mode can dominate that part in a cell.", "known_error": "These weren't themselves checked against measurements. In 356 oxide cells both constants were a median 2% above those of a method in VASP, whose static constant erred by about 25% against measured oxides. That one was 1.6 to 1.8 times too high for five of nine films with much La or Zr, and only 0.4 to 0.6 of the four highest measured constants, those of Nb₂O₅, SrTa₂O₆, LaLuO₃ and a bismuth borate.", "electronic_dielectric_constant": 3.76, "static_dielectric_constant": 16.5, "mean_born_charges_e": {"La": 4.43, "Nb": 5.73, "O": -2.27, "Si": 3.88}}, "run_times": ["r²SCAN+rVV10 relaxation, perturbation theory with a field and Allen–Feldman sums in our DFT code (104 atoms): 635 s on 16 vCPUs (AMD EPYC)."]}